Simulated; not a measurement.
{"formula": "RbCoRhCl6", "space_group": "C2", "property": "orbital make-up of the electronic states", "method": {"name": "r²SCAN+U+rVV10 (U = 2.3 eV on Co), with Löwdin's projections of the states", "program": "our DFT code", "known_error": "In our tests on eleven compounds of Cr to Ni, VASP's U, which acts on other orbitals than our DFT code's, gave the d states 1 to 9 points more of the valence edge, in one made the lowest empty state another band's, and moved the d states' centre up by up to 0.4 eV and the anion's p down by up to 0.6 in the five where those were compared, while another choice of orbitals often changes a share by 10 to 60% of itself."}, "notes": ["Our DFT code projects the states on free atoms' orbitals, made orthogonal by Löwdin's method, and our own script averages over energy, so counts and shares are approximate.", "A shell's centre is the mean energy of the middle 80% of its filled states, over all its element's atoms, and its marks are the means around their 10% and 90% points. Its count includes its share of the bonds, so a formally empty shell has one too.", "Energies are from the valence-band top, and states are counted down to −12 eV, or −17 for Rb 4p and Cl 3p. A shell may have gaps between its marks, so its centre is a mean and needn't be a level. Weight in a distant band can pull a mark far out, and the centre too.", "The U lowers the filled states of the shell that it acts on and raises the empty ones, so these figures depend on its size.", "The shares of the highest filled and the lowest empty state are means over any states that are degenerate with them. Those within 0.3 eV can differ, since a flatter band nearby can outweigh that state.", "The rest of the states lies in shells that aren't named, such as most elements' outer s, or in no orbital, as between the atoms. Most metals' empty p shells aren't projected on, so their neighbours' counts and shares take in part of that weight.", "These states are calculated without spin–orbit coupling, which would split Rb 4p.", "The remaining notes are on the crystal's structure and ground state.", "The crystal's structure is within 0.1 Å of space group P312.", "In our tests on five chlorides and bromides, the gap in r²SCAN with a U was up to 1.5 eV too narrow.", "r²SCAN+U+rVV10 can choose the wrong magnetic order, or give one to a crystal that really has none.", "With a U, an order of the d orbitals can distort a crystal far more than it really does."], "caution": "The crystal's structure or ground state is in some doubt; see the notes after the results.", "values": {"filled_shells": {"Rb 4p": {"electrons_per_atom": 6.0, "centre_eV": -9.54, "lower_mark_eV": -9.6, "upper_mark_eV": -9.5}, "Co 3d": {"electrons_per_atom": 7.2, "centre_eV": -3.3, "lower_mark_eV": -5.2, "upper_mark_eV": -0.9}, "Rh 4d": {"electrons_per_atom": 7.6, "centre_eV": -2.02, "lower_mark_eV": -4.5, "upper_mark_eV": -0.1}, "Cl 3p": {"electrons_per_atom": 5.5, "centre_eV": -2.65, "lower_mark_eV": -4.6, "upper_mark_eV": -0.8}}, "shares_within_0.3_eV_of_the_valence_band_top_percent": {"Rh 4d": 55, "Cl 3p": 41, "Co 3d": 2, "the rest": 1}, "shares_within_0.3_eV_of_the_conduction_band_bottom_percent": {"Rh 4d": 50, "Cl 3p": 41, "Co 3d": 2, "the rest": 6}, "shares_of_the_highest_filled_state_percent": {"Rh 4d": 50, "Cl 3p": 44, "Co 3d": 5, "the rest": 1}, "shares_of_the_lowest_empty_state_percent": {"Rh 4d": 52, "Cl 3p": 41, "the rest": 7}, "other_spins_edge_below_the_valence_band_top_eV": 0.04, "other_spins_edge_above_the_conduction_band_bottom_eV": 0.0, "top_and_bottom_have_opposite_spins": true}, "structure": {"cell": {"a": 6.155, "b": 10.726, "c": 7.357, "beta": 90.02}, "sites": [["Rb", "2a", 0, 0, 0], ["Co", "2b", 0, 0.6672, 0.5], ["Rh", "2b", 0, 0.3341, 0.5], ["Cl", "4c", 0.1348, 0.4947, 0.6847], ["Cl", "4c", 0.1705, 0.184, 0.6838], ["Cl", "4c", 0.1877, 0.8233, 0.6823]], "relaxed_in": "r²SCAN+U+rVV10 (U = 2.3 eV on Co)", "starting_structure": "a calculated one from the Alexandria database"}, "ground_state": {"method": "r²SCAN+U+rVV10", "program": "our DFT code", "energy_above_hull_meV_per_atom": 37, "magnetic_order": "ferromagnetic", "kind_of_order_is_decided_in_this_method": false}, "notes_on_the_results": {"notes": ["The highest energy at which Rb 4p holds most of the states is −9.49 eV, and the next band begins 4.15 eV above that.", "The remaining notes are on the crystal's structure and ground state.", "The crystal's relaxation began in space group P312 with 9 atoms in the primitive cell, and didn't keep that symmetry.", "The magnetic order is undecided, since the lowest states are too close to rank with confidence.", "The electrons with a U may settle in several states, and this is the lowest that a search found in this cell."]}, "run_times": {"this_property": ["Our DFT code, r²SCAN+U+rVV10 single point with density of states (9 atoms, 100 k-points, 968-point k-mesh for the density of states, spin-polarised): 52 s on 16 vCPUs (AMD EPYC)."]}}